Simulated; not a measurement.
{"material": "amorphous SiO₂/largely crystalline HfO₂ with an oxide layer of 75% Dy and 25% Gd", "family": "dipole layers between amorphous silica and largely crystalline hafnia", "design": {"dopant": "Gd", "codopant": "Dy", "share": 75}, "added_cations_1e14_per_cm2": {"Dy": 5.44, "Gd": 1.81}, "method": "Learned potentials made this structure. NEP89 quenched the two films, and PET-MAD relaxed them, and then, with every mass set to 25 u, melted the middle of the stack at 5000 K, held it at 3200 K for 4.5 ps, cooled it to 1400 K in 9 ps and then to 100 K, and relaxed it. r²SCAN in VASP at 420 eV (PAW, Γ point, dipole correction) then relaxed it for up to 12 steps, towards 0.12 eV/Å. Atoms tagged 0 stayed where the potentials put them, and those tagged 2 moved as one body. A threshold shift is the vacuum step of a blank, which is the same stack with a layer of HfO₂, less this stack's. The learned potential is poor for open 4f shells, so it melted Y in place of Dy, and only the DFT relaxation tells the two apart. There Dy is trivalent, with its 4f electrons held in the core, so their levels are left out of the gap. The learned potential is poor for open 4f shells, so it melted Y in place of Gd, and only the DFT relaxation tells the two apart. There Gd is trivalent, with its 4f electrons held in the core, so their levels are left out of the gap. Our DFT code has no PAW file of Eu, Gd or Yb with 4f in the core, so VASP calculated these cells. The undoped ones are our DFT code's.", "check_against_measurements": "This method missed its check: for six elements, differences between mean shifts were 0.32 V off, where 0.25 was allowed and predicting no change gives 0.44. That supports a large change's direction, and not its size. The other quantities are unchecked. Measured with Dy alone, in other stacks: about −0.25 V from a 1 nm cap, of which an unknown share reached the interface (Van Elshocht et al., Journal of Vacuum Science and Technology B 27, 209, 2009). Measured with Gd alone, in other stacks: about −0.35 V from a cap of unknown dose, though +0.11 V without the gate's silicon overlayer (Caraveo-Frescas et al., Applied Physics Letters, 2012).", "limits": "There is no silicon channel, gate metal or fixed charge, and the layer was put at the interface by hand. The potentials have no explicit long-range electrostatics. PET-MAD's energies favour large dipoles more than r²SCAN's do, so it probably exaggerates differences between layers. The slab's free faces can set its gap. The melt's height is fixed by an assumed volume for each oxide, which the added thickness mostly repeats.", "note": "This is one small glass. Its step scatters from glass to glass by 0.6 to 1.2 V, depending on the layer, so only the mean of many is a prediction. A state's shares are of its weight inside VASP's PAW spheres, and another division would give other shares.", "caution": "Some of these results are doubtful; see the notes after them.", "zero_of_the_shifts": "The blank only adds HfO₂ to HfO₂, which should shift nothing, yet its vacuum step lies 0.26 ± 0.05 V from that of the stack with no layer, for an unknown cause. So the zero of these shifts is unsure by about that much, and those from the blank were mostly more negative than the measured ones.", "threshold_shift_of_all_cells_V": {"mean": -0.451, "standard_error": 0.075, "cells": 128, "mean_from_the_stack_with_no_layer": -0.186}, "r2SCAN": {"vacuum_step_hafnia_less_silica_eV": -0.009, "slab_gap_eV": 3.744, "highest_filled_state_shares": {"O": 0.91, "Si": 0.0, "Hf": 0.09, "Dy": 0.0, "Gd": 0.0}, "lowest_empty_state_shares": {"O": 0.44, "Si": 0.25, "Hf": 0.06, "Dy": 0.15, "Gd": 0.1}, "threshold_shift_V": -1.343, "largest_force_left_eV_per_angstrom": 0.065, "dopants": {"Dy": {"effective_coordination_number": 5.42, "oxygen_bond_angstrom": 2.27, "share_of_its_oxygens_on_Si": 0.21, "share_of_its_oxygens_on_Hf": 0.79}, "Gd": {"effective_coordination_number": 4.9, "oxygen_bond_angstrom": 2.261, "share_of_its_oxygens_on_Si": 0.4, "share_of_its_oxygens_on_Hf": 0.6}}, "Si_O_Si_bridges": 45, "oxygens_on_one_Si": 6, "O_O_bonds": 0}, "structure_from_the_learned_potentials": {"cell_angstrom": [10.5, 10.5, 29.0], "elements": "O O O O Si O O Si O Si O Si O O O O O Si Si O O Si Si Si O Si O O O Si O O O Si Si O O O Si O Si O O Si O Si O O Si O O O O O Si O O O O O O Si O Si Si O O O Si O O Si O O Hf O O O O O Hf O Hf Hf O O O Hf Hf O Hf Hf O O Hf Hf O O O O O O O O O Hf O O Hf Hf O O O O O O O Hf O O O Hf Hf Hf O Hf Hf O O O Hf O O O Hf O O O Hf O Hf O Hf O Dy Gd O O O O O Gd Dy Dy Dy O O Dy O O O O Dy O", "tags": "11101010110011101010101001111111010100000111000000000001100111001111000111221212221211212222211111112212122121221211212111211122221221122111212211111111111111111111", "positions_angstrom": [[1.279, 6.678, 9.585], [7.706, 8.196, 9.833], [9.778, 2.049, 12.08], [5.884, 2.443, 5.571], [0.725, 1.572, 11.58], [0.564, 1.267, 5.486], [7.293, 2.29, 12.58], [8.22, 1.629, 8.371], [8.941, 6.018, 9.34], [3.97, 5.23, 10.484], [4.979, 0.571, 7.336], [3.121, 4.092, 7.754], [6.694, 8.573, 12.419], [0.418, 9.111, 9.815], [1.03, 7.726, 11.968], [8.508, 2.124, 5.332], [9.187, 9.061, 11.89], [9.2, 8.319, 5.948], [1.522, 8.19, 9.05], [8.0, 7.351, 5.342], [5.57, 1.121, 9.824], [5.835, 0.018, 8.59], [7.908, 8.1, 11.446], [1.862, 1.843, 8.848], [3.276, 1.653, 5.702], [4.384, 7.823, 9.127], [8.318, 1.827, 9.958], [4.737, 3.806, 10.916], [0.098, 5.299, 11.409], [1.333, 6.315, 11.164], [8.327, 4.098, 11.042], [3.252, 4.918, 9.097], [7.012, 6.582, 7.619], [9.056, 5.484, 10.873], [3.934, 6.487, 6.241], [3.013, 8.569, 9.581], [9.583, 1.3, 7.568], [5.411, 6.386, 5.547], [4.66, 1.943, 6.521], [0.157, 7.94, 5.299], [6.974, 6.236, 6.018], [0.979, 10.435, 11.987], [3.172, 1.942, 9.776], [8.362, 2.53, 11.424], [1.915, 0.639, 7.757], [9.534, 1.0, 5.964], [1.792, 3.168, 7.886], [2.84, 7.321, 5.382], [8.152, 7.243, 8.58], [7.395, 0.229, 8.183], [2.162, 9.77, 5.496], [4.149, 7.168, 7.682], [7.429, 4.682, 5.7], [3.195, 5.057, 6.466], [1.643, 8.293, 5.879], [5.301, 6.387, 13.26], [4.811, 6.62, 10.184], [9.048, 9.944, 5.697], [7.467, 2.858, 7.613], [8.332, 6.591, 11.808], [4.424, 1.598, 12.167], [5.26, 7.996, 13.241], [4.41, 3.12, 7.61], [1.981, 0.748, 6.111], [4.52, 2.066, 10.64], [0.697, 1.682, 9.951], [5.458, 9.018, 8.994], [1.845, 2.323, 12.413], [7.337, 3.072, 6.005], [9.196, 7.953, 7.551], [1.437, 8.235, 7.476], [0.262, 9.073, 11.433], [2.466, 9.426, 17.619], [0.494, 9.674, 19.627], [2.317, 0.459, 23.273], [0.565, 6.857, 23.697], [5.771, 1.906, 14.88], [2.321, 9.705, 21.689], [8.022, 2.399, 16.797], [5.818, 9.713, 21.685], [9.316, 0.46, 23.271], [5.818, 7.186, 21.886], [9.924, 0.714, 20.08], [5.817, 0.462, 23.27], [8.628, 0.711, 14.801], [7.567, 2.808, 20.038], [5.817, 1.936, 21.88], [7.799, 2.617, 14.648], [7.568, 8.299, 22.169], [7.568, 4.417, 23.642], [5.817, 5.712, 23.274], [0.569, 3.045, 22.171], [4.069, 4.416, 23.646], [0.996, 4.359, 16.436], [5.721, 6.643, 19.683], [0.599, 3.426, 18.244], [7.31, 5.423, 19.467], [1.311, 1.077, 14.731], [6.647, 4.342, 14.336], [5.382, 3.192, 17.587], [0.568, 4.415, 23.642], [9.318, 7.181, 21.876], [0.233, 1.537, 17.569], [7.571, 6.859, 23.696], [7.668, 7.924, 20.075], [7.568, 3.049, 22.168], [2.318, 7.178, 21.883], [3.986, 7.69, 20.18], [4.066, 8.297, 22.173], [7.24, 3.665, 18.312], [7.568, 9.667, 23.644], [0.566, 9.665, 23.64], [8.503, 0.461, 18.826], [2.318, 1.928, 21.881], [9.476, 4.564, 18.439], [7.704, 9.581, 16.752], [4.065, 6.858, 23.701], [2.565, 6.176, 19.802], [9.319, 1.931, 21.881], [9.592, 7.19, 17.872], [0.599, 6.989, 20.006], [1.784, 0.485, 16.575], [4.067, 3.048, 22.171], [9.114, 6.363, 19.621], [5.795, 7.8, 18.109], [0.81, 8.354, 18.179], [2.317, 5.708, 23.274], [5.817, 4.464, 21.687], [4.067, 1.608, 23.697], [4.069, 9.666, 23.646], [4.748, 1.549, 16.575], [7.566, 1.61, 23.695], [9.315, 9.709, 21.686], [2.854, 2.133, 17.135], [9.04, 0.567, 16.795], [9.318, 4.458, 21.685], [0.567, 1.606, 23.7], [2.101, 4.387, 18.962], [6.343, 6.092, 15.232], [5.189, 0.007, 17.676], [9.317, 5.711, 23.268], [4.561, 6.241, 16.14], [0.568, 8.294, 22.168], [2.32, 4.457, 21.69], [3.442, 4.585, 17.053], [4.919, 3.49, 13.431], [0.076, 9.629, 16.652], [9.454, 3.779, 14.666], [2.296, 6.914, 17.946], [5.742, 8.345, 14.814], [8.212, 7.009, 14.981], [1.157, 3.202, 14.475], [7.818, 9.097, 14.678], [6.78, 9.624, 18.765], [4.224, 8.457, 16.77], [3.592, 0.019, 15.483], [2.757, 5.602, 11.538], [9.385, 5.536, 16.226], [0.423, 2.448, 20.08], [3.324, 3.679, 14.807], [4.376, 5.358, 19.111], [4.013, 8.898, 12.841], [3.034, 0.3, 13.374], [7.348, 5.175, 16.766]]}, "structure_after_r2SCAN": {"cell_angstrom": [10.5, 10.5, 29.0], "elements": "O O O O Si O O Si O Si O Si O O O O O Si Si O O Si Si Si O Si O O O Si O O O Si Si O O O Si O Si O O Si O Si O O Si O O O O O Si O O O O O O Si O Si Si O O O Si O O Si O O Hf O O O O O Hf O Hf Hf O O O Hf Hf O Hf Hf O O Hf Hf O O O O O O O O O Hf O O Hf Hf O O O O O O O Hf O O O Hf Hf Hf O Hf Hf O O O Hf O O O Hf O O O Hf O Hf O Hf O Dy Gd O O O O O Gd Dy Dy Dy O O Dy O O O O Dy O", "tags": "11101010110011101010101001111111010100000111000000000001100111001111000111221212221211212222211111112212122121221211212111211122221221122111212211111111111111111111", "positions_angstrom": [[1.306, 6.673, 9.578], [7.714, 8.205, 9.813], [9.814, 2.051, 12.061], [5.884, 2.443, 5.571], [0.753, 1.555, 11.562], [0.564, 1.267, 5.486], [7.328, 2.305, 12.556], [8.22, 1.629, 8.371], [8.959, 6.024, 9.325], [3.986, 5.226, 10.479], [4.979, 0.571, 7.336], [3.121, 4.092, 7.754], [6.695, 8.592, 12.348], [0.417, 9.097, 9.812], [1.039, 7.721, 11.967], [8.508, 2.124, 5.332], [9.199, 9.063, 11.882], [9.2, 8.319, 5.948], [1.529, 8.189, 9.05], [8.0, 7.351, 5.342], [5.587, 1.129, 9.799], [5.835, 0.018, 8.59], [7.922, 8.105, 11.424], [1.862, 1.843, 8.848], [3.276, 1.653, 5.702], [4.39, 7.823, 9.128], [8.339, 1.819, 9.949], [4.76, 3.8, 10.873], [0.12, 5.297, 11.394], [1.353, 6.314, 11.159], [8.359, 4.093, 11.004], [3.256, 4.916, 9.097], [7.012, 6.582, 7.619], [9.079, 5.484, 10.858], [3.934, 6.487, 6.241], [3.02, 8.576, 9.58], [9.583, 1.3, 7.568], [5.411, 6.386, 5.547], [4.66, 1.943, 6.521], [0.157, 7.94, 5.299], [6.974, 6.236, 6.018], [0.993, 10.428, 11.977], [3.188, 1.926, 9.755], [8.399, 2.53, 11.407], [1.915, 0.639, 7.757], [9.534, 1.0, 5.964], [1.792, 3.168, 7.886], [2.84, 7.321, 5.382], [8.152, 7.243, 8.58], [7.395, 0.229, 8.183], [2.162, 9.77, 5.496], [4.149, 7.168, 7.682], [7.429, 4.682, 5.7], [3.195, 5.057, 6.466], [1.643, 8.293, 5.879], [5.418, 6.361, 13.19], [4.825, 6.616, 10.167], [9.048, 9.944, 5.697], [7.467, 2.858, 7.613], [8.35, 6.596, 11.78], [4.498, 1.577, 12.139], [5.313, 7.969, 13.208], [4.41, 3.12, 7.61], [1.981, 0.748, 6.111], [4.534, 2.066, 10.622], [0.695, 1.662, 9.932], [5.461, 9.016, 8.977], [1.925, 2.315, 12.3], [7.337, 3.072, 6.005], [9.196, 7.953, 7.551], [1.437, 8.235, 7.476], [0.274, 9.071, 11.433], [2.684, 9.478, 17.476], [0.784, 9.771, 19.424], [2.66, 0.471, 23.051], [0.908, 6.87, 23.475], [6.008, 1.947, 14.88], [2.664, 9.718, 21.466], [8.275, 2.408, 16.694], [6.161, 9.725, 21.463], [9.659, 0.472, 23.049], [6.16, 7.198, 21.664], [10.201, 0.8, 19.834], [6.16, 0.475, 23.047], [8.807, 0.731, 14.699], [7.935, 2.772, 19.835], [6.16, 1.948, 21.657], [8.004, 2.64, 14.627], [7.911, 8.312, 21.947], [7.911, 4.43, 23.42], [6.16, 5.724, 23.052], [0.912, 3.058, 21.949], [4.412, 4.429, 23.423], [1.233, 4.427, 16.297], [6.049, 6.645, 19.51], [0.892, 3.45, 18.079], [7.622, 5.416, 19.311], [1.436, 1.109, 14.672], [6.894, 4.381, 14.265], [5.611, 3.195, 17.502], [0.91, 4.428, 23.42], [9.661, 7.193, 21.654], [0.386, 1.526, 17.544], [7.913, 6.872, 23.474], [7.974, 7.906, 19.875], [7.911, 3.062, 21.946], [2.66, 7.19, 21.66], [4.338, 7.749, 19.962], [4.409, 8.31, 21.95], [7.498, 3.67, 18.167], [7.911, 9.68, 23.422], [0.909, 9.677, 23.417], [8.72, 0.398, 18.685], [2.66, 1.941, 21.659], [9.764, 4.579, 18.266], [7.857, 9.609, 16.619], [4.408, 6.87, 23.479], [2.882, 6.239, 19.639], [9.662, 1.944, 21.659], [9.895, 7.185, 17.734], [0.918, 7.103, 19.835], [1.954, 0.527, 16.507], [4.41, 3.061, 21.948], [9.418, 6.351, 19.473], [6.109, 7.785, 17.92], [1.074, 8.382, 18.052], [2.66, 5.721, 23.052], [6.16, 4.476, 21.465], [4.41, 1.621, 23.475], [4.412, 9.679, 23.424], [4.9, 1.573, 16.506], [7.909, 1.622, 23.472], [9.658, 9.721, 21.464], [2.989, 2.174, 17.121], [9.238, 0.533, 16.683], [9.661, 4.47, 21.462], [0.91, 1.619, 23.478], [2.317, 4.516, 18.799], [6.58, 6.112, 15.164], [5.367, 0.029, 17.576], [9.66, 5.724, 23.046], [4.792, 6.225, 16.033], [0.911, 8.307, 21.946], [2.663, 4.47, 21.467], [3.687, 4.608, 16.955], [5.156, 3.498, 13.375], [0.288, 9.65, 16.533], [9.64, 3.815, 14.587], [2.624, 6.994, 17.781], [5.855, 8.345, 14.748], [8.388, 7.08, 14.875], [1.342, 3.254, 14.36], [7.914, 9.156, 14.563], [6.962, 9.651, 18.673], [4.426, 8.413, 16.719], [3.755, 0.132, 15.387], [2.776, 5.603, 11.538], [9.635, 5.586, 16.101], [0.757, 2.519, 19.902], [3.549, 3.616, 14.767], [4.659, 5.389, 18.97], [4.033, 8.843, 12.839], [3.132, 0.301, 13.333], [7.599, 5.192, 16.653]]}, "notes_on_the_results": {"known_limit": "Where our DFT code holds a lanthanide's 4f shell in the core, it uses pslibrary's PAW files with an added f projector. That projector was set by agreement with VASP, so a repeat in VASP isn't wholly independent. "}, "run_times": ["melt and quench of 2 cells with the learned potential PET-MAD, 64 runs (164 atoms): 3,601 to 6,739 s each on 4 vCPUs (AMD EPYC).", "r²SCAN relaxation in VASP, 128 runs (164 atoms): 1,107 to 6,938 s each on 16 vCPUs (AMD EPYC, Intel Xeon).", "HSE06 single point in VASP, 4 runs (164 atoms): 1,391 to 2,169 s each on 16 vCPUs (AMD EPYC, Intel Xeon)."]}